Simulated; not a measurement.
{"formula": "Sc2HfCo9", "space_group": "R-3m", "property": "magnetocrystalline anisotropy and orbital moments", "method": {"name": "r²SCAN with spin–orbit coupling, in the projected form, by second variation, summed by tetrahedra, without the spins' canting", "program": "dft", "known_error": "On 20 ferromagnetic metals in our tests, given their measured structures and orders, it had the measured easy direction for 16 and the anisotropy constant within a factor of two for 10, but another order can reverse its sign. r²SCAN has no unique form for spins that can tilt. On 60 random magnets with small cells, in the DFT code but with smearing, older PAW data and coarser k-meshes, the spin–orbit part in its multicollinear form, which we trust less, differed from the projected form's by a median of 21%, and had the other sign for 6."}, "notes": ["The anisotropy field is 2K/M, the magnetic hardness is √(K/μ₀M²), and the bound on the energy product is for a coercivity as large as that field.", "With so heavy an element, second variation can be a third off a self-consistent result.", "The anisotropy is for 0 K, and includes the dipolar energy. We haven't tested the orbital moments against measurements.", "An element's sites are numbered as they come in the structure.", "The remaining notes are on the crystal's structure and ground state.", "r²SCAN puts the magnetic metals Cr, Fe and Co too low in energy beside many of their compounds, so one that has been made can seem unstable, most of all where that element is among its competing phases.", "r²SCAN can give a metal moments that are too large, or that the real one lacks, and can choose the wrong order."], "structure": {"cell": {"a": 4.801, "c": 23.702}, "sites": [["Sc", "6c", 0, 0, 0.1417], ["Hf", "3a", 0, 0, 0], ["Co", "3b", 0, 0, 0.5], ["Co", "6c", 0, 0, 0.3325], ["Co", "18h", 0.1665, 0.8335, 0.2504]], "relaxed_in": "r²SCAN", "starting_structure": "a calculated one from the Alexandria database"}, "values": {"anisotropy_constant_MJ_per_m3": 3.76, "anisotropy_energy_meV_per_magnetic_atom": 0.41, "easy_axis": "c", "direction_is_clear_of_the_k_point_error": true, "anisotropy_field_T": 11, "magnetic_hardness_parameter": 2.47, "bound_on_the_energy_product_kJ_per_m3": 155, "spin_magnetisation_T": 0.88, "orbital_moments_μB": {"spins along c": {"Sc": -0.019, "Hf": -0.038, "Co1": 0.088, "Co2": 0.132, "Co3": 0.094}, "spins along a": {"Sc": -0.016, "Hf": -0.041, "Co1": 0.08, "Co2": 0.086, "Co3": 0.085}}}, "ground_state": {"method": "r²SCAN", "program": "dft", "energy_above_hull_meV_per_atom": 39, "magnetic_order": "ferromagnetic"}, "notes_on_the_results": {"notes": ["Spin–orbit coupling is added to the collinear state by second variation. In r²SCAN the spin moments within atomic spheres are Sc −0.38, Hf −0.36, Co1 1.65, Co2 1.65, Co3 1.69 μB. The magnetic atoms are taken to be those of Co1, Co2 and Co3.", "The easy axis is c. Spins at right angles to it, along a, cost 0.41 meV per magnetic atom more, so K = 3.76 MJ/m³, to within about 0.10 from the k-points and how they are summed.", "In meV per magnetic atom, the energy along a less that along c is made of +0.383 from spin–orbit coupling in second variation with smearing, +0.022 from removing the smearing and +0.007 from the dipolar fields between the atoms (without a sample's shape). Half the change in each element's spin–orbit energy is Sc +0.003, Hf +0.059, Co +0.309. That splits what two elements cause together equally between them, and would add up to the first part if second order were exact.", "Orbital moments are means over a site's atoms, projected on orthogonalised (Löwdin) atomic orbitals, in second variation, and positive where parallel to the atom's spin.", "The dipolar part is summed over the spin density of the run without spin–orbit coupling. It leaves out each atom's field on itself, taking an atom to be all the points that lie nearest to it.", "In its projected form, r²SCAN sees the spin density only along the direction that is being tested, so a tilt of the spins away from that direction has no exchange field. Symmetry lets the spins cant when they lie along some of these directions. The projected form leaves out the energy of that canting, which can exceed the whole anisotropy, and reverse its sign.", "By the DFT code's own check, the state without spin–orbit coupling may be unstable. No lower one was sought, and it could have another anisotropy.", "The finest k-mesh has 2,048 points. The directions' energies are summed on it by tetrahedra, which have no smearing but converge more slowly with the k-mesh. The density, the spin and orbital moments and the elements' shares have a Gaussian smearing of 0.1 eV. The PAW data and the cutoff, of 561 eV, are the defaults of the DFT code."]}, "run_times": {"this_property": ["r²SCAN single point (12 atoms, 256 k-points, spin-polarised): 42 s on 4 vCPUs (Intel Xeon).", "NumPy and SciPy, dipolar sum over the spin density: 9 s on 4 vCPUs (Intel Xeon).", "r²SCAN single point with force-theorem magnetic anisotropy, continued from the converged state (12 atoms, 256 k-points, 2,048-point k-mesh for the non-self-consistent bands, spin-polarised): 5.7 min on 4 vCPUs (Intel Xeon).", "Together these used 26 vCPU-minutes."]}}